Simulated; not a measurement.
{"formula": "CrRhSbO6", "space_group": "P4_2nm", "property": "relaxed structure and formation energy", "method": {"name": "r²SCAN+U (U = 1 eV on Cr)", "program": "dft", "known_error": "On oxides and halides with a U in our tests, it missed measured formation enthalpies by 0.03 eV per atom and volumes by 1% on average. Its competing phases and elements may have used any of our builds. Put on one zero, their energies agreed within 0.13 meV per atom in nine of ten, but about one magnetic run in fifty ended in another state."}, "notes": ["A learned potential took the relaxation's first steps, and DFT finished it. No distortion of lower symmetry was looked for, except any that an order of spins or orbitals brings, so the crystal may be unstable against one.", "The values with spin–orbit coupling rest on a further run, with no atom moved and the spins started along c. All the others leave it out.", "The hull is built from a list of measured and predicted phases of these elements, in the same method. Most of those were relaxed by a learned potential and then loosely by DFT, which in a few left the potential's cell as it was.", "The energies of the metals with a U, and of O₂, F₂ and Cl₂, each have a shift that is fitted to measured formation enthalpies.", "A label such as O1 counts that element's sites, in the structure's order.", "Our list of phases has no other structure of this formula, so none was compared.", "The magnetic orders were compared without spin–orbit coupling, which is strong on Rh, and can change which is lowest.", "r²SCAN+U can choose the wrong magnetic order, or give one to a crystal that really has none."], "caution": "Some of these results are doubtful; see the notes after them.", "values": {"formation_energy_eV_per_atom": -1.658, "energy_above_hull_meV_per_atom": 24, "band_gap_eV": 0.15, "gap_is_direct": false, "least_direct_gap_eV": 0.23, "density_g_per_cm3": 6.46, "volume_Å3_per_atom": 10.65, "magnetic_order": "ferrimagnetic", "kind_of_order_is_decided_in_this_method": true, "net_moment_μB_per_formula_unit": 2.0, "formation_energy_with_spin_orbit_eV_per_atom": -1.655, "band_gap_with_spin_orbit_eV": 0.16, "dimensions_of_bonding": 3, "is_polar": true, "nearest_neighbours_Å": {"Cr–O": 1.96, "Rh–O": 1.97, "Sb–O": 1.98}, "neighbours": {"Cr": "6 O (4 at 1.96 and 2 at 1.97 Å) [CrO₆ octahedron, angles 79 to 101°]", "Rh": "6 O (2 at 1.97, 2 at 1.99 and 2 at 2.00 Å) [RhO₆ octahedron, angles 77 to 102°]", "Sb": "6 O (4 at 1.98 and 2 at 2.00 Å) [SbO₆ octahedron, angles 78 to 102°]", "O1": "1 Cr at 1.96 Å, 1 Sb at 1.98 Å and 1 Rh at 2.00 Å", "O2": "1 Cr at 1.96 Å, 1 Sb at 1.98 Å and 1 Rh at 1.99 Å", "O3": "1 Rh at 1.97 Å, 1 Cr at 1.97 Å and 1 Sb at 2.00 Å"}, "shortest_distances_of_other_pairs_Å": {"Rh–Sb": 3.07, "Cr–Sb": 3.07, "Cr–Rh": 3.08}, "lowest_mixture_of_other_formulas": [{"formula": "CrSbO4", "space_group": "I4_1md", "share_of_atoms": 0.667, "formation_energy_eV_per_atom": -1.996, "structure_is_by_analogy": true}, {"formula": "RhO2", "space_group": "P4_2/mnm", "share_of_atoms": 0.333, "formation_energy_eV_per_atom": -1.055, "structure_is_from": "the Materials Project"}], "energy_above_that_mixture_meV_per_atom": 24}, "structure": {"cell": {"a": 4.557, "c": 9.227}, "sites": [["Cr", "2a", 0, 0, 0], ["Rh", "2a", 0, 0, 0.3339], ["Sb", "2a", 0, 0, 0.6668], ["O", "4c", 0.1927, 0.1927, 0.1641], ["O", "4c", 0.1962, 0.1962, 0.5011], ["O", "4c", 0.1945, 0.1945, 0.8354]], "relaxed_in": "r²SCAN+U (U = 1 eV on Cr)", "before_relaxation": {"source": "a calculated one from the Alexandria database", "space_group": "P4_2nm", "cell": {"a": 4.629, "c": 9.376}, "sites": [["Cr", "2a", 0, 0, 0], ["Rh", "2a", 0, 0, 0.3335], ["Sb", "2a", 0, 0, 0.6668], ["O", "4c", 0.1923, 0.1923, 0.1648], ["O", "4c", 0.1944, 0.1944, 0.5004], ["O", "4c", 0.1945, 0.1945, 0.8345]]}}, "notes_on_the_results": {"notes": ["Through its 6 O, Cr shares edges with 1 Rh and 1 Sb, and corners with 4 Rh and 4 Sb. Through its 6 O, Rh shares edges with 1 Cr and 1 Sb, and corners with 4 Cr and 4 Sb. Through its 6 O, Sb shares edges with 1 Cr and 1 Rh, and corners with 4 Cr and 4 Rh.", "The formation energy is relative to Cr's fitted energy, fcc Rh, rhombohedral Sb and O₂'s fitted energy.", "Occupations of the d shells' natural orbitals, out of 1 for each spin, with U = 1 eV on Cr: Cr, majority 0.97, 0.93, 0.92, 0.32, 0.31 and minority 0.25 × 2, 0.11, 0.10, 0.06.", "The electrons with a U may settle in several states, and this is the lowest that a search found in this cell.", "The band gap is indirect, from Γ to a point near k = (0.43, 0, 0). Both edges of the gap belong to the majority spin. The least direct gap within one spin lies at a point near k = (0.47, 0.19, 0.5). Here k is in the reciprocal axes of the conventional cell.", "Spin–orbit coupling changes the gap by at most a third, and on average narrows the direct gaps by under a third of the least one, so the bands are taken not to be inverted by it.", "The crystal has moments on Rh, which has no U, and in our tests on such compounds so narrow a gap in r²SCAN+U was typically a seventh of HSE06's."]}, "run_times": {"relaxation_and_ground_state": ["The learned potential PET-OMat, first guess at the structure, which DFT may not use (18 atoms): 14 s on 4 vCPUs (AMD EPYC).", "r²SCAN+U single point, 11 runs: from 10 s (18 atoms, 64 k-points, light settings) to 41 s (18 atoms, 196 k-points, spin-polarised) on 4 vCPUs (AMD EPYC), summing to 4.0 min.", "r²SCAN+U single point, 6 runs (spin-polarised): from 13 s (36 atoms, 32 k-points, light settings) to 34 s (36 atoms, 98 k-points) on 16 vCPUs (AMD EPYC), summing to 1.9 min.", "r²SCAN+U search for the lowest filling of the orbitals, 2 runs (18 atoms, 16 k-points, spin-polarised, light settings): 14 to 19 s each on 4 vCPUs (AMD EPYC).", "r²SCAN+U relaxation, 3 runs (spin-polarised): from 19 s (18 atoms, 100 k-points, 5 steps) to 30 s (36 atoms, 50 k-points, 5 steps) on 16 vCPUs (AMD EPYC), summing to 71 s.", "r²SCAN+U single point (18 atoms, 64 k-points, spin-polarised, light settings): 2.2 min on 4 vCPUs (AMD EPYC).", "r²SCAN+U single point with band energies, 2 runs (18 atoms, 196 k-points, spin-polarised): 15 s (bands at 27 k-points) and 24 s (bands at 73 k-points) on 16 vCPUs (AMD EPYC).", "r²SCAN+U single point with band energies (18 atoms, 64 k-points, bands at 16 k-points, spin-polarised): 31 s on 4 vCPUs (AMD EPYC).", "r²SCAN+U+SOC single point with band energies, 2 runs (18 atoms, 64 k-points): 21 s (bands at 16 k-points) and 21 s (with a search for the band edges over many further k-points) on 16 vCPUs (AMD EPYC).", "Together these used 1.7 vCPU-hours."]}}